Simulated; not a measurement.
{"formula": "CrAl2", "space_group": "Cmcm", "property": "magnetic ground state among collinear orders", "method": {"name": "r²SCAN", "program": "dft", "known_error": "On metals of V to Ni other than oxides and halides in our tests, it told rightly whether a magnet has a net moment or is an antiferromagnet in 82 of 96, made strong magnets' net moments 14% too large on average, and gave moments to 13 of 22 that have no magnetic order. Its competing phases and elements may have used any of our builds. Put on one zero, their energies agreed within 0.13 meV per atom in nine of ten, but about one magnetic run in fifty ended in another state."}, "notes": ["The moments are spins alone, and a site's is that within a sphere whose radius is about 0.4 of its atom's shortest bond.", "A label such as Al1 counts that element's sites, in the structure's order.", "r²SCAN puts the magnetic metals Cr, Fe and Co too low in energy beside many of their compounds, so one that has been made can seem unstable, most of all where that element is among its competing phases.", "Plain r²SCAN's moments in the antiferromagnetic metals that we tested were about right where the measured ones are large, but 1 to 2 μB too high where those are about 2 μB or less. Plain r²SCAN also gives moments, small or large, to many metals that have no magnetic order."], "caution": "Some of these results are doubtful; see the notes after them.", "values": {"magnetic_order": "antiferromagnetic", "kind_of_order_is_decided_in_this_method": true, "net_moment_μB_per_formula_unit": 0.0, "site_moments_μB": {"Cr": [2.29, -2.29], "Al1": [0.07, -0.07]}, "list_of_orders": [{"order": "the ground state's order (spins opposed in none of the Cr–Cr pairs at 3.11 Å, none at 3.23 Å and all at 4.80 Å)", "energy_meV_per_magnetic_atom": -80}, {"order": "spins opposed in none of the Cr–Cr pairs at 3.11 Å, all at 3.23 Å and all at 4.80 Å", "energy_meV_per_magnetic_atom": -50}, {"order": "parallel spins", "energy_meV_per_magnetic_atom": 0}, {"order": "spins opposed in none of the Cr–Cr pairs at 3.11 Å, all at 3.23 Å and none at 4.80 Å", "energy_meV_per_magnetic_atom": 5.4}, {"order": "spins opposed in all of the Cr–Cr pairs at 3.11 Å, all at 3.23 Å and half at 4.80 Å", "energy_meV_per_magnetic_atom": 58}]}, "structure": {"cell": {"a": 3.135, "b": 13.035, "c": 4.146}, "sites": [["Cr", "4c", 0, 0.0937, 0.25], ["Al", "4c", 0, 0.4306, 0.25], ["Al", "4c", 0, 0.754, 0.25]], "relaxed_in": "r²SCAN", "starting_structure": "a calculated one from the Alexandria database"}, "ground_state": {"method": "r²SCAN", "program": "dft", "energy_above_hull_meV_per_atom": 84}, "notes_on_the_results": {"notes": ["By their coarse meshes of k-points, the list's energies can be several meV off.", "Another structure of this formula, one from Alexandria in space group Pnma, lies 19 meV per atom below the crystal.", "Spins are parallel out to 4.48 Å, and opposed in all of the Cr–Cr pairs at 4.83 Å and in none at 5.20 Å. The spins form (010) layers 2.4 to 4.1 Å apart, two up and two down.", "This is the lowest state found from 15 collinear starts. The list's distances and energies, per Cr, are from rougher runs with fewer k-points, on the structure relaxed from parallel spins. With the two compared states relaxed and with the full k-points, this state lies 81 meV per Cr below parallel spins. The list leaves out further states, from +77 up."]}}